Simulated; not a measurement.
{"formula": "CuMoO4", "space_group": "P-1", "property": "Bader charges", "method": {"name": "r²SCAN+U (U = 3 eV on Cu and 2.7 eV on Mo), with Bader's analysis of the density", "program": "our DFT code", "known_error": "In our tests on over 100 crystals, our DFT code's and VASP's mean charges of an element differed by 0.01 e in the median, and by about 0.3 e at most, in perchlorates, where our DFT code's match a calculation with all the electrons."}, "notes": ["Sites are numbered by element in the order of the structure's list, and are given only where an element's atoms differ by 0.05 e or more.", "A Bader charge is not an oxidation state: in a salt it's usually smaller, and in an alloy it also counts how the atoms share the space.", "Our own script averages the atoms' charges, and gives any maximum of the density on a bond between two like atoms of a non-metal or metalloid to those atoms.", "The remaining notes are on the crystal's structure and ground state.", "A crystal with this formula and space group has been made, but this one began from another, predicted structure, and needn't have the same arrangement of atoms.", "In our tests on ten oxides and oxychlorides of divalent Cu, the gap in r²SCAN with a U missed measured ones by 0.4 eV on average, and was from 1.0 too narrow to 0.4 too wide.", "r²SCAN+U can choose the wrong magnetic order, or give one to a crystal that really has none."], "structure": {"cell": {"a": 6.336, "b": 7.101, "c": 7.418, "alpha": 73.9, "beta": 72.89, "gamma": 85.21}, "sites": [["Cu", "2i", 0.1836, 0.1872, 0.1614], ["Cu", "2i", 0.1899, 0.8029, 0.5005], ["Mo", "2i", 0.2178, 0.2311, 0.6402], ["Mo", "2i", 0.2199, 0.7721, 0.9952], ["O", "2i", 0.1334, 0.1856, 0.4329], ["O", "2i", 0.142, 0.8606, 0.7548], ["O", "2i", 0.1439, 0.8101, 0.2475], ["O", "2i", 0.1435, 0.157, 0.9205], ["O", "2i", 0.2065, 0.5241, 0.0434], ["O", "2i", 0.2148, 0.4802, 0.5914], ["O", "2i", 0.5001, 0.1723, 0.088], ["O", "2i", 0.5034, 0.8308, 0.419]], "relaxed_in": "r²SCAN+U (U = 3 eV on Cu and 2.7 eV on Mo)", "starting_structure": "a calculated one from the Open Quantum Materials Database"}, "values": {"mean_charges_e": {"Cu": 1.32, "Mo": 2.83, "O": -1.04}, "charges_of_unlike_sites_e": {"O1": -1.12, "O2": -1.15, "O3": -1.15, "O4": -1.18, "O5": -0.88, "O6": -0.89, "O7": -0.96, "O8": -0.96}, "mean_basin_volumes_Å3": {"Cu": 9.3, "Mo": 9.5, "O": 14.1}}, "ground_state": {"method": "r²SCAN+U", "program": "our DFT code", "energy_above_hull_meV_per_atom": 17, "magnetic_order": "antiferromagnetic"}, "notes_on_the_results": {"notes": ["The remaining notes are on the crystal's structure and ground state.", "The crystal lies 17 meV per atom above another structure of this formula, a measured one (COD 1535336) in space group P-1 too but with its atoms arranged differently."]}, "run_times": {"this_property": ["Our DFT code, r²SCAN+U single point with Bader charges (48 atoms, 75 k-points, spin-polarised): 2.1 min on 16 vCPUs (AMD EPYC)."]}}